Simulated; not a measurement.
{"material": "amorphous SiO₂/largely crystalline HfO₂ with an oxide layer of 50% La and 50% Nb", "family": "dipole layers between amorphous silica and largely crystalline hafnia", "design": {"dopant": "La", "codopant": "Nb", "share": 50}, "added_cations_1e14_per_cm2": {"La": 3.63, "Nb": 3.63}, "method": "Learned potentials made this structure. NEP89 quenched the two films, and PET-MAD relaxed them, and then, with every mass set to 25 u, melted the middle of the stack at 5000 K, held it at 3200 K for 4.5 ps, cooled it to 1400 K in 9 ps and then to 100 K, and relaxed it. r²SCAN at 500 eV (PAW, Γ point, dipole correction) then relaxed it for up to 12 steps, towards 0.12 eV/Å. Atoms tagged 0 stayed where the potentials put them, and those tagged 2 moved as one body. The undoped stacks' and crystalline oxides' values were calculated beforehand in the DFT code, with the same PAW files. A threshold shift is the vacuum step of a blank, which is the same stack with a layer of HfO₂, less this stack's.", "check_against_measurements": "This method missed its check: for six elements, differences between mean shifts were 0.32 V off, where 0.25 was allowed and predicting no change gives 0.44. That supports a large change's direction, and not its size. The other quantities are unchecked. No measured shift was compared for Nb.", "limits": "There is no silicon channel, gate metal or fixed charge, and the layer was put at the interface by hand. The potentials have no explicit long-range electrostatics. PET-MAD's energies favour large dipoles more than r²SCAN's do, so it probably exaggerates differences between layers. The slab's free faces can set its gap. The melt's height is fixed by an assumed volume for each oxide, which the added thickness mostly repeats.", "note": "This is one small glass. Its step scatters from glass to glass by 0.6 to 1.2 V, depending on the layer, so only the mean of many is a prediction. A state's shares are as the DFT code divides it among the atoms, and another division would give other shares.", "zero_of_the_shifts": "The blank only adds HfO₂ to HfO₂, which should shift nothing, yet its vacuum step lies 0.26 ± 0.05 V from that of the stack with no layer, for an unknown cause. So the zero of these shifts is unsure by about that much, and those from the blank were mostly more negative than the measured ones.", "threshold_shift_of_all_cells_V": {"mean": -0.347, "standard_error": 0.067, "cells": 127, "mean_from_the_stack_with_no_layer": -0.077}, "r2SCAN": {"vacuum_step_hafnia_less_silica_eV": -0.791, "slab_gap_eV": 3.079, "highest_filled_state_shares": {"O": 0.94, "Si": 0.0, "Hf": 0.05, "La": 0.0, "Nb": 0.0}, "lowest_empty_state_shares": {"O": 0.33, "Si": 0.0, "Hf": 0.03, "La": 0.01, "Nb": 0.63}, "threshold_shift_V": -0.836, "largest_force_left_eV_per_angstrom": 0.086, "dopants": {"La": {"effective_coordination_number": 6.12, "oxygen_bond_angstrom": 2.465, "share_of_its_oxygens_on_Si": 0.26, "share_of_its_oxygens_on_Hf": 0.58}, "Nb": {"effective_coordination_number": 4.54, "oxygen_bond_angstrom": 1.909, "share_of_its_oxygens_on_Si": 0.42, "share_of_its_oxygens_on_Hf": 0.37}}, "Si_O_Si_bridges": 42, "oxygens_on_one_Si": 12, "O_O_bonds": 0}, "structure_from_the_learned_potentials": {"cell_angstrom": [10.5, 10.5, 30.0], "elements": "O O O Si O Si Si Si O O O O O O Si O Si Si O O O O O O Si O Si O O Si Si Si O Si O O O Si Si O O O O O O O O Si O O O Si O Si O O O O O O Si O Si O Si O Si O Si O Si O O O O O O O Hf O O O O O O Hf Hf Hf O Hf O Hf O O Hf O O O O O O O O O O Hf O O Hf O O O O Hf O Hf Hf O O O O Hf O Hf O O Hf O O O Hf Hf O O Hf Hf Hf Hf O Hf Hf O O Hf O O O La O Nb O La O O Nb Nb O La O O Nb O O O O O O La", "tags": "101000111111111001111000110001010101111100111011101011100000001001110000112112112122122211111222121211211222112211112222212112211111212222212221111111111111111111111111", "positions_angstrom": [[3.863, 10.402, 14.485], [4.009, 0.845, 5.897], [1.599, 3.443, 12.347], [4.506, 9.771, 6.012], [3.148, 3.468, 6.364], [2.521, 4.906, 6.961], [2.586, 6.066, 9.56], [9.026, 2.985, 9.385], [9.984, 7.759, 17.26], [8.007, 8.272, 12.656], [6.063, 2.18, 14.515], [4.073, 9.414, 12.042], [1.433, 5.193, 10.317], [3.465, 8.216, 17.332], [9.063, 0.743, 14.038], [4.399, 2.02, 8.257], [7.486, 9.611, 6.204], [3.828, 2.274, 9.745], [2.792, 5.341, 13.708], [3.72, 0.848, 10.473], [5.727, 0.938, 12.15], [7.993, 0.663, 6.062], [10.472, 0.589, 6.447], [8.596, 8.468, 5.789], [4.887, 10.486, 11.144], [6.386, 5.313, 10.322], [9.773, 7.464, 6.345], [3.448, 8.718, 5.301], [9.188, 4.302, 8.475], [2.152, 3.854, 13.833], [3.411, 1.947, 6.96], [6.365, 3.782, 10.792], [0.634, 7.739, 5.456], [1.263, 3.631, 10.771], [2.069, 1.305, 7.618], [1.723, 6.773, 15.777], [5.865, 7.397, 11.678], [4.198, 9.073, 13.608], [6.583, 7.602, 13.095], [7.601, 2.998, 10.125], [2.666, 6.396, 6.253], [0.243, 10.16, 8.842], [6.926, 7.189, 16.701], [10.435, 7.256, 13.532], [2.346, 2.872, 9.851], [9.349, 5.873, 6.272], [5.796, 9.823, 9.974], [3.011, 6.52, 14.814], [1.846, 7.506, 9.22], [8.902, 1.745, 8.341], [4.899, 3.231, 10.446], [9.834, 4.478, 6.986], [3.849, 6.326, 10.528], [6.621, 2.013, 12.983], [10.285, 3.016, 10.427], [1.863, 9.152, 7.141], [10.144, 7.732, 7.922], [6.03, 9.548, 5.431], [9.42, 3.087, 6.181], [0.948, 4.583, 7.135], [9.185, 1.55, 6.74], [3.348, 5.159, 8.318], [5.43, 6.613, 10.347], [7.209, 9.273, 7.766], [2.166, 7.961, 6.027], [5.741, 8.705, 13.944], [0.453, 8.449, 9.133], [6.531, 3.514, 12.379], [1.078, 0.036, 7.502], [4.611, 9.432, 7.61], [5.838, 8.989, 8.564], [5.655, 7.423, 8.953], [6.605, 2.005, 18.693], [3.189, 7.833, 20.527], [1.723, 4.326, 24.647], [6.158, 4.307, 20.716], [6.152, 9.436, 18.766], [4.162, 0.817, 24.696], [9.797, 0.988, 19.524], [5.876, 7.921, 21.046], [1.758, 2.579, 22.69], [5.578, 4.376, 17.324], [1.722, 0.826, 24.643], [6.974, 7.82, 24.647], [0.585, 0.616, 21.014], [5.599, 4.32, 23.173], [0.351, 4.322, 23.171], [8.268, 6.069, 24.271], [3.369, 4.463, 20.818], [7.089, 2.355, 20.586], [1.016, 9.237, 18.933], [2.118, 6.092, 20.574], [4.054, 2.75, 19.164], [4.164, 4.319, 24.697], [5.599, 0.818, 23.174], [9.412, 0.822, 24.699], [0.826, 6.109, 19.015], [1.76, 9.57, 22.689], [5.876, 6.338, 19.084], [9.415, 4.321, 24.697], [8.872, 9.569, 19.171], [0.657, 7.752, 21.069], [9.731, 2.574, 22.881], [3.087, 0.963, 21.024], [0.97, 2.478, 19.058], [8.266, 9.568, 24.273], [9.736, 9.574, 22.883], [4.482, 2.568, 22.884], [7.217, 9.565, 20.563], [8.777, 5.806, 19.451], [7.009, 6.071, 22.688], [9.734, 6.071, 22.878], [4.392, 6.123, 15.553], [1.505, 8.543, 17.016], [8.401, 7.862, 20.832], [10.192, 4.337, 19.174], [8.264, 2.571, 24.274], [4.484, 9.568, 22.881], [7.01, 9.565, 22.69], [6.974, 4.323, 24.644], [1.724, 7.819, 24.641], [4.861, 0.917, 18.513], [1.76, 6.067, 22.685], [9.954, 7.733, 19.431], [8.897, 2.904, 19.786], [4.484, 6.068, 22.881], [0.348, 0.824, 23.174], [8.344, 0.77, 20.921], [3.44, 1.537, 16.953], [9.38, 1.076, 17.541], [2.182, 9.722, 20.604], [2.33, 2.682, 20.617], [9.416, 7.819, 24.694], [0.74, 4.335, 21.008], [0.351, 7.82, 23.169], [5.602, 7.818, 23.174], [3.015, 6.068, 24.269], [3.014, 2.57, 24.272], [4.164, 7.818, 24.698], [7.156, 6.288, 20.602], [3.016, 9.567, 24.271], [7.008, 2.569, 22.691], [6.971, 0.819, 24.644], [4.506, 8.017, 18.964], [6.728, 6.303, 14.004], [3.704, 9.943, 19.201], [5.831, 0.765, 20.938], [7.964, 9.346, 16.959], [9.67, 1.93, 14.914], [4.402, 1.43, 15.36], [8.121, 1.45, 12.904], [7.776, 2.496, 16.591], [3.22, 2.714, 14.417], [3.184, 7.907, 13.977], [9.828, 8.521, 12.474], [4.761, 4.603, 19.069], [5.756, 0.728, 16.618], [0.923, 1.916, 16.452], [10.102, 10.246, 13.196], [9.954, 3.984, 17.237], [6.261, 5.756, 15.88], [8.162, 10.33, 15.002], [1.003, 3.95, 14.948], [7.773, 4.64, 15.692], [10.326, 8.314, 10.638], [1.228, 10.152, 16.079], [3.466, 5.874, 18.788], [10.066, 5.684, 15.664]]}, "structure_after_r2SCAN": {"cell_angstrom": [10.5, 10.5, 30.0], "elements": "O O O Si O Si Si Si O O O O O O Si O Si Si O O O O O O Si O Si O O Si Si Si O Si O O O Si Si O O O O O O O O Si O O O Si O Si O O O O O O Si O Si O Si O Si O Si O Si O O O O O O O Hf O O O O O O Hf Hf Hf O Hf O Hf O O Hf O O O O O O O O O O Hf O O Hf O O O O Hf O Hf Hf O O O O Hf O Hf O O Hf O O O Hf Hf O O Hf Hf Hf Hf O Hf Hf O O Hf O O O La O Nb O La O O Nb Nb O La O O Nb O O O O O O La", "tags": "101000111111111001111000110001010101111100111011101011100000001001110000112112112122122211111222121211211222112211112222212112211111212222212221111111111111111111111111", "positions_angstrom": [[3.952, 10.237, 14.506], [4.009, 0.845, 5.897], [1.666, 3.324, 12.299], [4.506, 9.771, 6.012], [3.148, 3.468, 6.364], [2.521, 4.906, 6.961], [2.596, 6.053, 9.568], [9.026, 2.982, 9.386], [10.17, 7.618, 17.188], [8.092, 8.24, 12.574], [6.169, 2.107, 14.499], [4.121, 9.362, 12.022], [1.455, 5.164, 10.325], [3.657, 8.089, 17.25], [9.136, 0.689, 13.961], [4.399, 2.02, 8.257], [7.486, 9.611, 6.204], [3.824, 2.239, 9.75], [2.952, 5.173, 13.616], [3.716, 0.81, 10.47], [5.75, 0.915, 12.136], [7.993, 0.663, 6.062], [10.472, 0.589, 6.447], [8.596, 8.468, 5.789], [4.901, 10.463, 11.141], [6.364, 5.26, 10.259], [9.773, 7.464, 6.345], [3.448, 8.718, 5.301], [9.188, 4.302, 8.475], [2.283, 3.704, 13.771], [3.411, 1.947, 6.96], [6.358, 3.746, 10.782], [0.634, 7.739, 5.456], [1.283, 3.59, 10.751], [2.069, 1.305, 7.618], [1.908, 6.617, 15.701], [5.929, 7.339, 11.641], [4.297, 8.956, 13.572], [6.696, 7.53, 13.035], [7.594, 2.974, 10.103], [2.666, 6.396, 6.253], [0.243, 10.16, 8.842], [7.117, 7.076, 16.591], [10.492, 7.225, 13.56], [2.344, 2.846, 9.794], [9.349, 5.873, 6.272], [5.816, 9.83, 9.96], [3.177, 6.355, 14.718], [1.868, 7.486, 9.182], [8.902, 1.745, 8.341], [4.887, 3.182, 10.477], [9.834, 4.478, 6.986], [3.859, 6.318, 10.53], [6.68, 1.969, 12.954], [10.289, 3.012, 10.419], [1.863, 9.152, 7.141], [10.144, 7.732, 7.922], [6.03, 9.548, 5.431], [9.42, 3.087, 6.181], [0.948, 4.583, 7.135], [9.185, 1.55, 6.74], [3.348, 5.159, 8.318], [5.44, 6.579, 10.325], [7.209, 9.273, 7.766], [2.166, 7.961, 6.027], [5.847, 8.617, 13.888], [0.476, 8.441, 9.123], [6.564, 3.478, 12.364], [1.078, 0.036, 7.502], [4.611, 9.432, 7.61], [5.838, 8.989, 8.564], [5.655, 7.423, 8.953], [6.801, 1.887, 18.635], [3.429, 7.692, 20.439], [1.985, 4.19, 24.567], [6.388, 4.172, 20.649], [6.389, 9.294, 18.683], [4.424, 0.681, 24.617], [10.022, 0.85, 19.454], [6.121, 7.79, 20.971], [2.02, 2.443, 22.61], [5.788, 4.254, 17.244], [1.984, 0.69, 24.563], [7.237, 7.684, 24.568], [0.832, 0.488, 20.928], [5.862, 4.184, 23.094], [0.613, 4.186, 23.091], [8.53, 5.933, 24.191], [3.608, 4.342, 20.738], [7.328, 2.224, 20.517], [1.246, 9.082, 18.855], [2.352, 5.961, 20.488], [4.259, 2.636, 19.088], [4.427, 4.183, 24.618], [5.861, 0.682, 23.095], [9.674, 0.686, 24.619], [1.051, 5.967, 18.928], [2.022, 9.434, 22.609], [6.098, 6.202, 19.013], [9.677, 4.185, 24.617], [9.111, 9.435, 19.105], [0.898, 7.611, 20.989], [9.993, 2.437, 22.801], [3.329, 0.836, 20.916], [1.186, 2.345, 18.961], [8.528, 9.432, 24.193], [9.998, 9.438, 22.804], [4.745, 2.432, 22.804], [7.449, 9.427, 20.482], [9.007, 5.651, 19.409], [7.272, 5.935, 22.608], [9.996, 5.935, 22.798], [4.566, 5.97, 15.448], [1.697, 8.401, 16.932], [8.633, 7.722, 20.747], [10.419, 4.194, 19.1], [8.527, 2.434, 24.194], [4.746, 9.432, 22.801], [7.273, 9.429, 22.61], [7.236, 4.187, 24.564], [1.986, 7.683, 24.561], [5.054, 0.805, 18.459], [2.023, 5.931, 22.605], [10.178, 7.586, 19.367], [9.122, 2.778, 19.729], [4.747, 5.932, 22.801], [0.611, 0.688, 23.094], [8.58, 0.636, 20.843], [3.59, 1.43, 16.909], [9.557, 0.956, 17.478], [2.423, 9.581, 20.519], [2.559, 2.55, 20.527], [9.678, 7.683, 24.614], [0.985, 4.196, 20.927], [0.614, 7.684, 23.089], [5.865, 7.682, 23.094], [3.278, 5.932, 24.19], [3.276, 2.434, 24.192], [4.426, 7.682, 24.618], [7.381, 6.148, 20.528], [3.278, 9.431, 24.192], [7.27, 2.433, 22.611], [7.234, 0.683, 24.564], [4.725, 7.886, 18.86], [6.9, 6.221, 13.91], [3.939, 9.795, 19.125], [6.076, 0.627, 20.865], [8.184, 9.235, 16.902], [9.772, 1.854, 14.844], [4.533, 1.288, 15.323], [8.18, 1.406, 12.838], [7.937, 2.417, 16.555], [3.323, 2.538, 14.334], [3.326, 7.734, 13.865], [9.916, 8.48, 12.463], [4.979, 4.481, 18.995], [5.901, 0.613, 16.564], [1.072, 1.802, 16.372], [10.196, 10.224, 13.114], [10.105, 3.85, 17.174], [6.437, 5.642, 15.783], [8.256, 10.248, 14.918], [1.152, 3.834, 14.897], [7.947, 4.535, 15.571], [10.377, 8.264, 10.622], [1.395, 10.01, 16.011], [3.682, 5.74, 18.69], [10.218, 5.575, 15.607]]}, "run_times": ["melt and quench of 2 cells with the learned potential PET-MAD, 64 runs (168 atoms): 2,417 to 5,120 s each on 4 vCPUs (AMD EPYC, Intel Xeon).", "r²SCAN relaxation, 127 runs (168 atoms): 125 to 1,059 s each on 16 vCPUs (AMD EPYC, Intel Xeon).", "HSE06 single point, 4 runs (168 atoms): 414 to 1,059 s each on 16 vCPUs (AMD EPYC, Intel Xeon)."]}